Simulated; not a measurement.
{"formula": "Ba2IrO4", "space_group": "P2_1/c", "property": "refractive index and optical absorption", "method": {"name": "r²SCAN by independent particles, moved to HSE06's gap, without excitons, local fields, phonons or spin–orbit coupling", "program": "dft", "known_error": "We have no test on magnets, and in our tests on 54 other crystals with direct gaps over 1.2 eV, it missed the refractive index measured below the gap by 3% on average."}, "notes": ["Spin–orbit coupling, which is left out, may change the gap and this spectrum.", "The onsets share the error of HSE06's gap. In our one test on a magnet of a 4d or 5d metal HSE06's gap was about 2 eV wider than the measured one, and in 44 magnetic insulators of 3d metals it missed by 0.7 eV on average.", "The remaining notes are on the crystal's structure and ground state.", "With spin–orbit coupling a gap in r²SCAN is usually too narrow, so it needn't be nearer the real one than the gap without.", "The magnetic orders were compared without spin–orbit coupling, which is strong on Ir, and can change which is lowest.", "r²SCAN can choose the wrong magnetic order, or give one to a crystal that really has none."], "caution": "Some of these results are doubtful; see the notes after them.", "structure": {"cell": {"a": 6.576, "b": 7.483, "c": 11.826, "beta": 118.47}, "sites": [["Ba", "4e", 0.0013, 0.0411, 0.2798], ["Ba", "4e", 0.3529, 0.6757, 0.5816], ["Ir", "4e", 0.3328, 0.1953, 0.5868], ["O", "4e", 0.0631, 0.2424, 0.0981], ["O", "4e", 0.2485, 0.1524, 0.938], ["O", "4e", 0.3493, 0.6931, 0.8716], ["O", "4e", 0.3775, 0.5026, 0.1951]], "relaxed_in": "r²SCAN", "starting_structure": "a guess, made by putting other elements into another crystal's structure, and relaxing or resizing it with learned potentials"}, "values": {"refractive_index_at_long_wavelengths": 2.13, "electronic_permittivity": 4.52, "refractive_index_at_589_nm": 2.27, "refractive_index_at_589_nm_by_polarisation": {"at 4° from b": 2.17, "nearly perpendicular to the ab plane": 2.22, "at 3° from a": 2.41}, "birefringence_at_long_wavelengths": 0.177, "birefringence_at_589_nm": 0.241, "abbe_number": null, "onset_of_direct_absorption_at_1_per_μm_eV": 2.33, "onset_above_band_gap_eV": 0.02, "onset_of_direct_absorption_at_10_per_μm_eV": 2.89, "direct_absorption_at_589_nm_per_μm": 0, "efficiency_of_an_ideal_solar_cell_0.5_μm_thick_by_direct_absorption_percent": 14.7}, "ground_state": {"method": "r²SCAN", "program": "dft", "energy_above_hull_meV_per_atom": 67, "magnetic_order": "antiferromagnetic"}, "notes_on_the_results": {"notes": ["Every transition is moved up by 1.26 eV, which makes the least direct gap 2.33 eV, as in HSE06. That is also its band gap, to within 0.02 eV.", "The transition across r²SCAN's least direct gap is forbidden or nearly so: its Kane energy 2|p|²/m is under 0.01 eV. The first transition at that point whose mean Kane energy is 1 eV or more lies 2.36 eV higher.", "The polarisations' onsets lie close together: their spread, from where one reaches 1 per μm to where all do, is 0.04 eV.", "Up to 9 eV, the mean ε₂, smoothed by 0.1 eV, has peaks of 1.8 at 3.0 eV, 1.5 at 3.7 eV and 4.6 at 4.7 eV.", "The mean index rises by 0.1397 from 656 to 486 nm, for an Abbe number of 9.1, which doesn't count, since the crystal absorbs at or near those wavelengths.", "Sunlight (AM1.5G) offers 8.7 mA/cm² above the band gap of 2.31 eV, of which a film 500 nm thick on a mirror, with no reflection at its front, absorbs 7.9. With only the radiative loss of a perfect absorber with that gap, a film's efficiency would be 14.7%. That is as uncertain as the absorption near the edge.", "The shift exceeds the gap that it corrects, so the strength of the absorption near the edge is uncertain. Where that absorption is strong, the index is uncertain too, even at long wavelengths. In a magnet one shift for all transitions is crude, and those within an ion's own shell, which colour many such crystals, are missing. If p, d or f levels of Ir form a band edge, spin–orbit coupling mixes them, which can brighten a weak or forbidden transition, though not one that parity forbids.", "The remaining notes are on the crystal's structure and ground state.", "Another structure of this formula, one built by analogy with a form of Sr₂IrO₄, in space group I4_1/acd, lies 55 meV per atom below the crystal.", "Another structure of this formula, one from the Materials Project in space group I4/mmm, lies 53 meV per atom below the crystal.", "The ground state's band edges weren't searched for again with spin–orbit coupling, so its gap with that may be too wide.", "Without a U, the gap in r²SCAN of a compound with moments on an open d shell can be several times too narrow."]}, "run_times": {"this_property": ["HSE06 single point with band energies (56 atoms, 4 k-points, bands at 6 k-points, spin-polarised): 1.7 min on 32 vCPUs (AMD EPYC).", "r²SCAN single point with independent-particle optics (56 atoms, 45 k-points, 564 bands, k·p interpolation between the k-points, spin-polarised): 6.7 min on 16 vCPUs (AMD EPYC).", "r²SCAN single point with independent-particle optics (56 atoms, 45 k-points, 1 k-point for the optics, 196 empty bands, spin-polarised): 5.7 min on 16 vCPUs (AMD EPYC).", "Together these used 4.2 vCPU-hours."]}}